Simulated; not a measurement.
{"formula": "Mg5Pt2AgIn2", "space_group": "P4/mbm", "property": "plasma frequency and Fermi velocity", "method": {"name": "r²SCAN", "program": "The DFT code and BoltzTraP2 26.3.1", "known_error": "In our tests on 28 metals, its plasma frequencies missed the measured ones by 13% in the median and were mostly too high, most of all in the magnets Fe and FeSn, at 1.7 and 2.6 times the measured."}, "notes": ["BoltzTraP2 interpolated the bands from 2475 irreducible k-points. The sums over the Fermi surface are at 300 K, without spin–orbit coupling. The plasma frequency is Drude's, unscreened. All electrons are taken to have one mean free path λ, which isn't calculated. Correlations that make electrons heavier are left out."], "values": {"plasma_frequency_eV": 5.09, "rms_fermi_velocity_1e5_m_per_s": 7.4, "resistivity_times_mean_free_path_1e-16_ohm_m2": 15.2, "lowest_plasma_frequency_eV": 4.33, "highest_plasma_frequency_eV": 6.34, "resistivity_times_mean_free_path_along_best_axis_1e-16_ohm_m2": 11.0, "resistivity_times_mean_free_path_along_worst_axis_1e-16_ohm_m2": 18.8}, "structure": {"cell": {"a": 9.868, "c": 4.026}, "sites": [["Mg", "2c", 0, 0.5, 0.5], ["Mg", "8j", 0.0782, 0.2028, 0.5], ["Pt", "4g", 0.3707, 0.8707, 0], ["Ag", "2a", 0, 0, 0], ["In", "4g", 0.1671, 0.6671, 0]], "relaxed_in": "r²SCAN", "starting_structure": "a calculated one from the Alexandria database"}, "ground_state": {"method": "r²SCAN", "program": "dft", "energy_above_hull_meV_per_atom": 133, "magnetic_order": "none"}, "notes_on_the_results": {"notes": ["The plasma frequency is 4.33 eV in the ab plane and 6.34 along c, with a root mean square of 5.09. On their own k-mesh, these sums have 0.35 states per eV and atom at the Fermi level.", "The resistivity times λ is 18.8 × 10⁻¹⁶ Ω m² in the ab plane and 11.0 along c, with a harmonic mean of 15.2."]}, "run_times": {"this_property": ["r²SCAN single point with band energies, 14 runs (20 atoms, 108 k-points): from 21 s (bands at 33 k-points) to 2.5 min (bands at 462 k-points) on 16 vCPUs, summing to 17 min.", "BoltzTraP2, band interpolation and Boltzmann transport, 6 runs (20 atoms, 11 bands): from 7 s (33 irreducible k-points) to 59 s (2,475 irreducible k-points) on 4 vCPUs (AMD EPYC), summing to 1.8 min.", "Together these used 4.7 vCPU-hours."]}}